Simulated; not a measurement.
{"formula": "Ba2CaCuMo2F14", "space_group": "C2/c", "property": "electric field gradients and quadrupole couplings", "method": {"name": "r²SCAN+U (U = 2.7 eV on Mo)", "program": "dft", "known_error": "In our tests on 74 crystals, none a known magnet or with a U, 83 quadrupole couplings lay typically 10% from the measured ones, but small ones can be far off, and in four salts with nearly degenerate d orbitals Fe's Mössbauer splittings were mostly 1.6 to 3 times too large."}, "notes": ["The gradients are for atoms at rest. Vzz is the tensor's principal value of largest size. A coupling is the size of eQVzz/h, for the isotope's tabulated quadrupole moment Q (Stone, IAEA, INDC(NDS)-0833, 2021). A site's number counts its element's sites in the structure's order.", "The gradients are those of the magnetic state, whose order, uneven filling of the orbitals or slight distortion can give a site a gradient or an asymmetry that the structure's symmetry forbids. Where it makes a site's atoms differ, the largest is given. An NQR line leaves out the hyperfine field of that order, which would split it.", "The remaining notes are on the crystal's structure and ground state.", "The gap in r²SCAN+U may be too narrow, but a U on Mo or W can also open a gap in a crystal that is really a metal.", "r²SCAN+U can choose the wrong magnetic order, or give one to a crystal that really has none."], "caution": "Some of these results are doubtful; see the notes after them.", "structure": {"cell": {"a": 14.027, "b": 5.423, "c": 15.175, "beta": 90.23}, "sites": [["Ba", "8f", 0.1857, 0.4198, 0.1231], ["Ca", "4e", 0, 0.9238, 0.25], ["Cu", "4a", 0, 0, 0], ["Mo", "8f", 0.1211, 0.4724, 0.3759], ["F", "8f", 0.0142, 0.4135, 0.6584], ["F", "8f", 0.0424, 0.0782, 0.1147], ["F", "8f", 0.0834, 0.2855, 0.4902], ["F", "8f", 0.1205, 0.1969, 0.2818], ["F", "8f", 0.1415, 0.2298, 0.9589], ["F", "8f", 0.1633, 0.2992, 0.7749], ["F", "8f", 0.2403, 0.1068, 0.5974]], "relaxed_in": "r²SCAN+U (U = 2.7 eV on Mo)", "starting_structure": "a calculated one from the Materials Project"}, "values": {"sites": {"Ba": {"Vzz_1e21_V_per_m2": 4.76, "asymmetry": 0.59, "isotope": "137Ba", "quadrupole_coupling_size_MHz": 27.2, "highest_NQR_line_MHz": 14.4}, "Ca": {"Vzz_1e21_V_per_m2": 2.65, "asymmetry": 0.13, "isotope": "43Ca", "quadrupole_coupling_size_MHz": 2.61, "highest_NQR_line_MHz": 0.559}, "Cu": {"Vzz_1e21_V_per_m2": -17.5, "asymmetry": 0.14, "Vzz_axis": "at 88° to its shortest bond (to F)", "isotope": "63Cu", "quadrupole_coupling_size_MHz": 93.0, "highest_NQR_line_MHz": 46.7}, "Mo": {"Vzz_1e21_V_per_m2": -3.5, "asymmetry": 0.97, "isotope": "95Mo", "quadrupole_coupling_size_MHz": 1.86, "highest_NQR_line_MHz": 0.495}, "F1": {"Vzz_1e21_V_per_m2": 6.99, "asymmetry": 0.52}, "F2": {"Vzz_1e21_V_per_m2": 9.07, "asymmetry": 0.4}, "F3": {"Vzz_1e21_V_per_m2": 9.51, "asymmetry": 0.69}, "F4": {"Vzz_1e21_V_per_m2": 6.47, "asymmetry": 0.21}, "F5": {"Vzz_1e21_V_per_m2": 5.66, "asymmetry": 0.22}, "F6": {"Vzz_1e21_V_per_m2": 6.08, "asymmetry": 0.14}, "F7": {"Vzz_1e21_V_per_m2": 6.63, "asymmetry": 0.41}}}, "ground_state": {"method": "r²SCAN+U", "program": "dft", "energy_above_hull_meV_per_atom": 10, "magnetic_order": "ferrimagnetic", "kind_of_order_is_decided_in_this_method": false}, "notes_on_the_results": {"notes": ["Among the atoms of Cu, Vzz lies along 2 different directions.", "By Löwdin's projections, Cu's d orbitals hold 9.21 electrons, and dxy + dx²−y² − (dxz + dyz)/2 − dz² is −0.70, with z along the axis of Vzz. These counts move charge from anions to cations, so they compare only between sites with like neighbours, and to about 0.03 electron. A positive imbalance makes Vzz more positive, but uneven p orbitals, which aren't counted, often outweigh it.", "Where the asymmetry is near 1, Vzz's sign and axis say little.", "The remaining notes are on the crystal's structure and ground state.", "The magnetic order is undecided, since the lowest states are too close to rank with confidence."]}, "run_times": {"this_property": ["r²SCAN+U single point with electric field gradients (40 atoms, 80 k-points, spin-polarised): 76 s on 16 vCPUs (AMD EPYC).", "r²SCAN+U single point (40 atoms, 80 k-points, spin-polarised): 87 s on 16 vCPUs (AMD EPYC).", "Together these used 43 vCPU-minutes."]}}